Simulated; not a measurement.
{"formula": "HfIrPdGa", "space_group": "I-4m2", "property": "optical response and colour of a metal", "method": {"name": "r²SCAN", "program": "dft", "known_error": "In our tests on 21 metals, its reflectance near 633 nm missed the measured one by 4 percentage points in the median, but by 19 to 28 in copper, TiN and AuAl₂, and in an earlier test by 38 in VN."}, "notes": ["The spectrum is that of independent particles, without local fields or spin–orbit coupling. The free electrons' damping isn't calculated, but taken as 0.1 eV. The transitions between bands are smeared by 0.1 eV, and their lifetimes, which would smooth peaks and dips, are left out.", "A reflectance is a flat surface's at normal incidence, and the colour is that of its mirror reflection in daylight. They and ε are means over polarisations. The film is free-standing and has that mean ε, and the sunlight is AM1.5G. The sphere is far smaller than the wavelength, and a value for a range is a mean over photon energy.", "The lowest plasmon is taken as the first energy at which ε₁ rises through zero with an ε₂ under 2, or under 5 if that zero is sharp. The strongest peak of energy loss can lie far higher. Over 8 eV ε₁ often grazes zero, so the plasmon can be many eV wide, and another zero could have counted. Its energy hasn't been tested against measurement."], "structure": {"cell": {"a": 4.096, "c": 7.508}, "sites": [["Hf", "2a", 0, 0, 0], ["Ir", "2c", 0, 0.5, 0.25], ["Pd", "2d", 0, 0.5, 0.75], ["Ga", "2b", 0, 0, 0.5]], "relaxed_in": "r²SCAN", "starting_structure": "a calculated one from the Alexandria database"}, "values": {"unscreened_plasma_energy_of_free_electrons_eV": 1.82, "least_unscreened_plasma_energy_over_polarisations_eV": 1.67, "polarisation_of_plasmon_and_onset": "along c", "lowest_plasmon_eV": 17.27, "interband_onset_eV": null, "reflectance_percent": {"450 nm": 54, "550 nm": 53, "633 nm": 54, "650 nm": 54}, "permittivity_at_633_nm": {"ε1": 6.9, "ε2": 29}, "interband_ε2": {"0.5 eV": 35, "0.75 eV": 40, "1 eV": 28, "1.25 eV": 26, "1.5 eV": 33, "2 eV": 28, "3 eV": 18, "5 eV": 13}, "colour_CIELAB": {"L*": 78, "a*": 1, "b*": 0, "C*": 1}, "sunlight_absorbed_by_an_opaque_piece_percent": 46, "daylight_through_a_10_nm_film_percent": 20, "width_of_hyperbolic_range_eV": 0.0, "absorption_of_a_small_sphere_in_water_um2_per_um3": {"400 to 700 nm": 10, "700 to 1350 nm": 3.4}, "mean_interband_ε2_from_800_to_2500_nm": 33}, "ground_state": {"method": "r²SCAN", "program": "dft", "energy_above_hull_meV_per_atom": 55, "magnetic_order": "none"}, "notes_on_the_results": {"notes": ["The free electrons' plasma energy is 1.82 eV (1.7 across c and 2.1 along c). The plasmon is given for light polarised along c, where the crystal conducts best. That polarisation's ε₁ first rises through zero at 0.23 eV, but with an ε₂ of 36 that is too damped to count as a plasmon. The lowest zero that is sharp, or has little loss, is the plasmon at 17.27 eV.", "Up to 8 eV, the mean ε₂ of the transitions between bands has local peaks of 47 at 0.6 eV and 32 at 1.6 eV. For light polarised along c, the ε₂ of the transitions between bands is already over 1 at 0.3 eV, the lowest energy that is looked at, so no onset is given. A clear window, in which it stays under 1 just above the plasmon, is looked for only where the plasmon lies under 5 eV.", "At 633 nm, by axis, ε is 11 + 19i across c and −1.6 + 49i along c. Depending on the polarisation, it reflects 47% across c and 67% along c, a contrast of 20 points.", "The absorption of a small sphere of it in water has no strong, clear peak between 0.5 and 5 eV, but rises to 36 μm² per μm³ by 5 eV. The sphere's plasmon needs ε₁ near −3.5 and a small ε₂.", "From 1.94 eV to 3.03 eV, ε₁ is negative for one polarisation and positive for another, and that is the widest of several such stretches. But to count as hyperbolic it has to be larger in size than ε₂ in both, and no such range is 0.05 eV wide. Within that stretch it comes nearest at 2.24 eV, where ε is 12 + 17i across c and −13 + 27i along c."]}, "run_times": {"this_property": ["r²SCAN single point with independent-particle optics (4 atoms, 972 k-points, 486-point k-mesh for the optics, 73 bands, k·p interpolation between the k-points): 30 s on 4 vCPUs (AMD EPYC)."]}}